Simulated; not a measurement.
{"property": "core-level binding energies and their shifts (XPS)", "surface": "bare anatase TiO₂(101)", "species": "EtSH (ethanethiol), adsorbed whole. Its S is bonded to 1 Ti of the surface.", "structure_from": "r²SCAN+rVV10 in our DFT code relaxed it, after a search with a learned potential. It's the lowest structure found in which the adsorbate stays whole, and its reactions, which may lead lower, weren't searched for. In that functional it lies at -1.02 eV from the clean slab and the free adsorbate.", "series": ["Core levels after adsorption of H2S and the thiols, RSH, on bare anatase TiO₂(101), changing the group R", "Core levels after adsorption of ethyl compounds, EtX, on bare anatase TiO₂(101), changing the head group X", "Core levels after adsorption of EtSH on bare oxides, changing the oxide", "Core levels after adsorption of EtSH on bare TiO₂ and SrTiO₃, changing the form and face"], "slab": "The slab was cut from the bulk crystal, with 4 corrugated layers, of which the lowest is held. Its back is bare and relaxed. Here its cell has 96 O, 48 Ti, 2 C, S and 6 H in all, on 1.16 nm², which makes 0.86 of the added species per nm².", "definition": "A binding energy is the energy that takes one electron out of that atom's core shell, with the other electrons relaxed and the nuclei held, as in the main line of an X-ray photoelectron spectrum (XPS). It counts from the clean face's vacuum level, with the substrate's own lines held where they are on the clean face, as spectra are aligned in practice. A measured spectrum counts from the sample's Fermi level, and so lies several eV lower, so it's the distances between the lines here, the substrate's included, that compare with one. A shift is this line less the other, so that a positive one is a higher binding energy. Its initial-state part is the change in the depth of the shell's Kohn–Sham level without a hole, and its final-state part is the rest, which is negative where the hole is better screened. Satellites, multiplets and vibrations are left out.", "method": "Plane-wave PAW DFT in VASP 6.6.1, in r²SCAN, HSE06 and PBEsol, all on that one structure, with a cutoff of 450 eV, real-space projectors, Gaussian smearing of 0.05 eV, the Γ point, and the Coulomb kernel cut off across the vacuum. The PAW files are O, Ti_sv, C, S_GW and H. Each energy is the difference of two self-consistent total energies, with and without the hole (ΔSCF). The hole is spherical and has no spin, and the rest of the core is frozen. The runs have no spin. The electron leaves the slab. Our own classical correction turns the thin slab, with a hole in every cell, into a thick solid with one hole. It treats the hole as a charge in a layered dielectric (after Komsa and Pasquarello, Phys. Rev. Lett. 110, 095505, 2013), whose permittivity is the slab's own answer to a field in r²SCAN. With a hole the bands' fillings are held, with few or no empty bands, so VASP's warnings of too few bands and of their order are expected. The energy is minimised until a step gains under 3 meV, or for at most 16 steps (twice, if those still gain over 30), in PBEsol from the ground state's orbitals, and then in each other functional from the last one's. That aims at the state which grows out of the ground state, though where the hole pulls an empty level down, electrons can drift into it. Charges are Bader's, from critic2, and count the hole's own. They're only a rough guide to a shift, since a hole makes its atom's basin swell, and the border between two atoms of one element moves easily. So a species' gain of Bader electrons overstates what the hole draws from the slab, most of all where its atom is bonded to the surface. A bond here is a distance within about 0.4 Å of the sum of two covalent radii.", "scale": "The calculation gives only differences, so each functional is made to match one measured line of each element, which no shift depends on: S 2p3/2 at 170.2 eV in H2S gas (as given by Jolly, 1980); C 1s at 290.84 eV in CH4 gas (as given by Wang and Chong, 2025); Ti 2p3/2 at 453.8 eV from the Fermi level in titanium (as given by the X-Ray Data Booklet), with HSE06 made to match r²SCAN on TiCl4 gas instead; O 1s at 539.9 eV in H2O gas (as given by Ozaki et al., 2016). ", "known_errors": "Our lab check was on OH, water and small molecules on oxides, half of them on TiO₂. r²SCAN missed 14 measured shifts between two lines of one element in one sample by 0.30 eV on average, or 11% of their mean size (HSE06 by 0.31 eV and PBEsol by 0.29 eV), and by 1.1 at most, and had the right sign in 14 of the 14 of 0.2 eV or more. It missed 4 distances between lines of unlike elements by 0.34 eV on average, or 0.16% (HSE06 by 0.26 eV and PBEsol by 0.53 eV), and by 0.5 at most. That met our own marks. It had no case like this one, with such a species on this sort of substrate, so these values' errors may be larger. A transition metal's own line in a compound is less sure: r²SCAN missed 6 measured shifts of Ti, Cr, Fe and Co between gases by 0.45 eV on average, or 18% (HSE06 by 0.30 eV). The scale of Ti is set in a metallic crystal, and carries over to other materials less well. On such scales r²SCAN's binding energies of gases were off from measurements by -0.1 to +0.1 eV for Sn, -1.2 to -0.3 eV for Ti, -1.1 to -0.3 eV for Cr, +0.3 to +0.4 eV for Fe and +0.2 to +0.9 eV for Co (at most 0.3%), and no other element was tested. A distance between such a line and another element's has that error too, and shifts between like compounds should be surer. On the molecules by which we chose the PAW files, r²SCAN's shifts differed on average from those of all-electron PySCF, whose whole core relaxes, by 0.29 eV for S (6%; 6 molecules; 0.05 eV in the final-state part alone), 0.05 eV for C (1%; 10 molecules; 0.03 eV in the final-state part alone), 0.09 eV for Ti (3%; 3 molecules; 0.10 eV in the final-state part alone) and 0.03 eV for O (2%; 8 molecules; 0.05 eV in the final-state part alone). In tests on a few insulators and semiconductors, a line moved by 0.03 eV on average and 0.16 at most with the holes twice as far apart, at the same coverage (21 holes, in PBEsol); by 0.03 eV on average and 0.10 at most with a thicker slab (9 holes, in PBEsol); by 0.01 eV on average and 0.08 at most with a finer k-mesh (15 holes, in PBEsol); by 0.03 eV on average and 0.13 at most with a cutoff of 600 eV and exact projectors (9 holes, in r²SCAN). Between our thin slabs of one compound, the distance of the substrate's own lines from each other varies by up to about 0.4 eV (0.7 in SrTiO₃). No shift of a surface species from a free molecule was checked against measurements, and such a one also has the error of the face's vacuum level. The lines are for this coverage, and include the field of the species in the other cells. In three PBEsol tests outside metals, a quarter of the coverage moved a line by 0.14 to 0.37 eV, or 14 to 27% of the species' change to the vacuum level. A line also depends on its structure: bonds 0.02 Å shorter moved one molecule's Hf 4f by 0.22 eV.", "substrate": {"about": "Its own lines are of a hole on one atom near the clean slab's middle, which is only 6 Å under its outermost atoms, moved by their initial-state shifts to the mean of that element's atoms there.", "binding_energy_eV": {"Ti 2p3/2": {"r²SCAN": 463.4, "HSE06": 463.7, "PBEsol": 462.98}, "O 1s": {"r²SCAN": 535.58, "HSE06": 535.64, "PBEsol": 535.67}}, "electronic_permittivity_in_the_slab's_middle_in_r²SCAN": 5.3, "change_of_the_vacuum_level_from_the_clean_face's_in_r²SCAN_eV": -0.6}, "lines": [{"line": "S 2p3/2", "atom": "S1", "which_is": "S in EtSH, bonded to H and C, and to Ti of the surface", "atoms_like_it_with_itself": 1, "bond_lengths_ang": {"H": [1.35], "C": [1.83], "surface Ti": [2.71]}, "height_over_the_clean_face's_outermost_heavy_atom_ang": 1.8, "binding_energy_eV": {"r²SCAN": 168.97, "HSE06": 169.06, "PBEsol": 168.93}, "shifts": [{"from": "free EtSH's S bonded to H and C", "eV": {"r²SCAN": -0.2, "HSE06": -0.13, "PBEsol": -0.29}, "initial-state_part_in_r²SCAN_eV": 1.43, "final-state_part_in_r²SCAN_eV": -1.63}], "in_r²SCAN": {"bader_charge_without_and_with_the_hole_e": [-0.06, -0.08], "species'_gain_of_bader_electrons_with_the_hole": 0.18, "correction_for_the_hole's_images_already_included_eV": 3.54}}, {"line": "C 1s", "atom": "C2", "which_is": "C in EtSH, bonded to 2 H, C and S", "atoms_like_it_with_itself": 1, "bond_lengths_ang": {"H": [1.09, 1.09], "C": [1.52], "S": [1.83]}, "height_over_the_clean_face's_outermost_heavy_atom_ang": 2.4, "binding_energy_eV": {"r²SCAN": 291.04, "HSE06": 291.11, "PBEsol": 291.0}, "shifts": [{"from": "free EtSH's C bonded to 2 H, C and S", "eV": {"r²SCAN": -0.5, "HSE06": -0.44, "PBEsol": -0.59}, "initial-state_part_in_r²SCAN_eV": 0.81, "final-state_part_in_r²SCAN_eV": -1.31}], "in_r²SCAN": {"bader_charge_without_and_with_the_hole_e": [-0.12, -1.06], "species'_gain_of_bader_electrons_with_the_hole": 0.13, "correction_for_the_hole's_images_already_included_eV": 3.66}}, {"line": "C 1s", "atom": "C3", "which_is": "C in EtSH, bonded to 3 H and C", "atoms_like_it_with_itself": 1, "bond_lengths_ang": {"H": [1.09, 1.09, 1.09], "C": [1.52]}, "height_over_the_clean_face's_outermost_heavy_atom_ang": 2.7, "binding_energy_eV": {"r²SCAN": 290.41, "HSE06": 290.46, "PBEsol": 290.36}, "shifts": [{"from": "free EtSH's C bonded to 3 H and C", "eV": {"r²SCAN": -0.49, "HSE06": -0.45, "PBEsol": -0.56}, "initial-state_part_in_r²SCAN_eV": 0.63, "final-state_part_in_r²SCAN_eV": -1.12}], "in_r²SCAN": {"bader_charge_without_and_with_the_hole_e": [0.07, -1.09], "species'_gain_of_bader_electrons_with_the_hole": 0.1, "correction_for_the_hole's_images_already_included_eV": 3.74}}, {"line": "Ti 2p3/2", "atom": "Ti4", "which_is": "surface Ti bonded to 5 O, and to S of the species", "atoms_like_it_with_itself": 1, "bond_lengths_ang": {"O": [1.83, 1.85, 1.97, 1.97, 2.05], "species S": [2.71]}, "height_over_the_clean_face's_outermost_heavy_atom_ang": -0.7, "binding_energy_eV": {"r²SCAN": 463.28, "HSE06": 463.52, "PBEsol": 462.88}, "shifts": [{"from": "the substrate's own line", "eV": {"r²SCAN": -0.12, "HSE06": -0.18, "PBEsol": -0.1}, "initial-state_part_in_r²SCAN_eV": -0.23, "final-state_part_in_r²SCAN_eV": 0.11}], "in_r²SCAN": {"bader_charge_without_and_with_the_hole_e": [2.26, 2.05], "correction_for_the_hole's_images_already_included_eV": 3.14}}], "agreement_of_the_functionals": {"shifts_whose_sign_they_agree_on": 4, "shifts_whose_sign_they_disagree_on": 0, "their_mean_span": "0.12 eV, or 37% of the shifts' mean size"}, "clean_face's_top_atoms'_binding_energies_in_r²SCAN_eV": ["Ti bonded to 5 O, 0.9 Å deep: 463.26", "Ti bonded to 6 O, 1.4 Å deep: 463.46"], "structure": {"about": "In Å, with z along the outward normal. The atoms with lines are numbered, and the rest of the species and the slab's nearest atoms follow.", "cell_ang": [[11.325, 0.0, 0.0], [0.0, 10.247, 0.0], [0.0, 0.0, 27.0]], "atoms": ["S1 0.00 0.00 0.00", "C2 1.69 -0.08 0.68", "C3 2.17 1.33 0.98", "Ti4 0.15 1.03 -2.50", "H 3.19 1.29 1.37", "H 2.19 1.94 0.08", "H 1.54 1.81 1.72", "H 2.32 -0.59 -0.06", "H 1.65 -0.69 1.58", "H -0.13 -1.29 -0.36", "O 0.17 2.68 -1.71", "O 0.15 2.00 -4.08", "O -1.76 0.54 -2.43", "O 2.06 0.54 -2.43", "O 0.15 -0.89 -3.21", "O -1.71 -2.46 -1.78", "O 2.02 -2.46 -1.78", "O 3.92 2.64 -1.76", "Ti 0.15 3.80 -3.16", "Ti -1.74 -1.29 -3.22", "Ti 2.03 -1.29 -3.21", "Ti 3.94 1.04 -2.65", "O 3.93 -0.91 -3.19"]}, "run_times": ["the ground state of a slab in VASP, in PBEsol and then r²SCAN and then HSE06, with its answer to a field (153 atoms): 3,403 s on 16 vCPUs (AMD EPYC).", "a core hole of a slab in VASP, in PBEsol and then r²SCAN and then HSE06, 4 runs (153 atoms): 2,625 to 3,604 s each on 16 vCPUs (AMD EPYC, Intel Xeon)."]}